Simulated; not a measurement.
{"material": "amorphous Sc₀.₇Zr₀.₃O₁.₆₅ on 4H-SiC", "family": "amorphous insulators on GaN and silicon carbide", "design": {"channel": "4H-SiC", "host": "Sc", "guest": "Zr", "share": 0.3, "nitrogen": 0}, "what": "one periodic stack of partly crystallised Sc₀.₇Zr₀.₃O₁.₆₅ and 4H-SiC(0001), with two interfaces", "formula": "Sc26Zr11C120H24O73Si120", "method": "Quenched from the melt with the learned potential PET-MAD, and partly relaxed in r²SCAN with the channel's inner planes held. The barriers use this stack's line-up, HSE06 edges for the channel, and dielectric-dependent PBE0 edges for the vibrating glass. The channel is two mirrored halves, whose backs are capped with hydrogen and face each other across a gap.", "check_against_measurements": {"summary": "Barriers for holes were compared with 18 photoemission values from three groups, mostly of simple oxides on GaN. A change of insulator within one group's values was 0.63 eV off, against 1.03 eV for predicting no change, but among the metal oxides alone it was hardly better than predicting no change. Barriers for electrons failed the same check (1.6 eV off, no better than no change), and oxynitrides, the interface's own dipole and the other properties are unchecked.", "properties": {"barrier for holes": {"bar": "missed, with an error in a change of 0.63 eV, where 0.5 was allowed and predicting no change gives 1.03", "least_change_taken_as_resolved": "0.65 eV"}}, "failed": {"barrier for electrons": "an error in a change of 1.63 eV, against a bar of 0.50 and 1.60 for predicting no change"}}, "known_limit": "Against 12 measured cases on GaN and SiC, ten of this method's conduction edges were within about 0.8 eV, as often high as low. MgO's was about 3 eV too low, and that of an oxide of Al and Ti 1.5 eV too high. So a change in the barrier for electrons between insulators was no better than predicting none.", "caveats": ["By our own rule, a cell is partly crystallised if its cations' strongest Bragg peak is over half a perfect crystal's. Glassy ones have 0.15 to 0.4 of it, and some lie between.", "The hybrid's gaps of these glasses can miss those of real films by about 2 eV either way. Silica's is 9.9 eV against a measured 8.9 (Afanas'ev and Stesmans, 2000), and MgO's barriers on GaN are 2.3 eV for holes and 0.1 for electrons, against a measured 1.2 and 2.8 (Supardan and colleagues, 2019)."], "quench_ps": 13.8, "partly_crystallised": true, "strongest_bragg_peak_of_the_cations": 0.643, "barriers_ev": {"electrons": 0.376, "holes": 2.311}, "r2scan_gap_at_one_k_point_ev": 2.799, "largest_force_left_ev_angstrom": 0.073, "structure_from_learned_potential": {"lattice_angstrom": [[9.228, 5.328, 0.0], [-9.228, 5.328, 0.0], [0.0, 0.0, 43.666]], "sites_fractional": [["Si", 0.0001, 0.5052, 0.6266], ["Si", 0.17, 0.8397, 0.6282], ["Si", 0.0017, 0.0042, 0.6281], ["Si", 0.1713, 0.3364, 0.6273], ["Si", 0.3344, 0.67, 0.6286], ["Si", 0.3369, 0.1716, 0.6276], ["Si", 0.5017, 0.5062, 0.6267], ["Si", 0.6675, 0.8377, 0.6278], ["Si", 0.5006, 0.0003, 0.6281], ["Si", 0.6681, 0.3393, 0.6283], ["Si", 0.8359, 0.6694, 0.6283], ["Si", 0.838, 0.1722, 0.6279], ["C", 0.1683, 0.6717, 0.6139], ["C", 0.3364, 0.005, 0.6135], ["C", 0.1691, 0.1687, 0.6135], ["C", 0.3343, 0.5037, 0.6131], ["C", 0.501, 0.8356, 0.613], ["C", 0.5015, 0.3372, 0.6132], ["C", 0.6701, 0.6716, 0.6137], ["C", 0.8355, 0.0038, 0.6135], ["C", 0.6683, 0.1704, 0.6148], ["C", 0.8332, 0.5028, 0.6128], ["C", 0.0017, 0.8373, 0.6138], ["C", 0.0042, 0.3384, 0.6132], ["Si", 0.1671, 0.6678, 0.5703], ["Si", 0.3338, 0.0008, 0.5701], ["Si", 0.167, 0.1667, 0.57], ["Si", 0.3333, 0.5008, 0.57], ["Si", 0.5, 0.8336, 0.5701], ["Si", 0.5002, 0.3337, 0.57], ["Si", 0.6674, 0.6677, 0.5702], ["Si", 0.8336, 0.0005, 0.5701], ["Si", 0.6668, 0.1673, 0.5706], ["Si", 0.8329, 0.5003, 0.5698], ["Si", 0.0001, 0.8339, 0.5703], ["Si", 0.0008, 0.3342, 0.57], ["C", 0.1667, 0.5, 0.5556], ["C", 0.3333, 0.8333, 0.5556], ["C", 0.1667, 1.0, 0.5556], ["C", 0.3333, 0.3333, 0.5556], ["C", 0.5, 0.6667, 0.5556], ["C", 0.5, 0.1667, 0.5556], ["C", 0.6667, 0.5, 0.5556], ["C", 0.8333, 0.8333, 0.5556], ["C", 0.6667, 1.0, 0.5556], ["C", 0.8333, 0.3333, 0.5556], ["C", 0.0, 0.6667, 0.5556], ["C", 0.0, 0.1667, 0.5556], ["Si", 0.1667, 0.5, 0.5123], ["Si", 0.3333, 0.8333, 0.5123], ["Si", 0.1667, 1.0, 0.5123], ["Si", 0.3333, 0.3333, 0.5123], ["Si", 0.5, 0.6667, 0.5123], ["Si", 0.5, 0.1667, 0.5123], ["Si", 0.6667, 0.5, 0.5123], ["Si", 0.8333, 0.8333, 0.5123], ["Si", 0.6667, 1.0, 0.5123], ["Si", 0.8333, 0.3333, 0.5123], ["Si", 0.0, 0.6667, 0.5123], ["Si", 0.0, 0.1667, 0.5123], ["C", 0.1667, 0.6667, 0.4978], ["C", 0.3333, 0.0, 0.4978], ["C", 0.1667, 0.1667, 0.4978], ["C", 0.3333, 0.5, 0.4978], ["C", 0.5, 0.8333, 0.4978], ["C", 0.5, 0.3333, 0.4978], ["C", 0.6667, 0.6667, 0.4978], ["C", 0.8333, 0.0, 0.4978], ["C", 0.6667, 0.1667, 0.4978], ["C", 0.8333, 0.5, 0.4978], ["C", 0.0, 0.8333, 0.4978], ["C", 0.0, 0.3333, 0.4978], ["Si", 0.1667, 0.6667, 0.4546], ["Si", 0.3333, 0.0, 0.4546], ["Si", 0.1667, 0.1667, 0.4546], ["Si", 0.3333, 0.5, 0.4546], ["Si", 0.5, 0.8333, 0.4546], ["Si", 0.5, 0.3333, 0.4546], ["Si", 0.6667, 0.6667, 0.4546], ["Si", 0.8333, 0.0, 0.4546], ["Si", 0.6667, 0.1667, 0.4546], ["Si", 0.8333, 0.5, 0.4546], ["Si", 0.0, 0.8333, 0.4546], ["Si", 0.0, 0.3333, 0.4546], ["C", 1.0, 0.5, 0.4403], ["C", 0.1667, 0.8333, 0.4403], ["C", 0.0, 0.0, 0.4403], ["C", 0.1667, 0.3333, 0.4403], ["C", 0.3333, 0.6667, 0.4403], ["C", 0.3333, 0.1667, 0.4403], ["C", 0.5, 0.5, 0.4403], ["C", 0.6667, 0.8333, 0.4403], ["C", 0.5, 1.0, 0.4403], ["C", 0.6667, 0.3333, 0.4403], ["C", 0.8333, 0.6667, 0.4403], ["C", 0.8333, 0.1667, 0.4403], ["Si", 1.0, 0.5, 0.3969], ["Si", 0.1667, 0.8333, 0.3969], ["Si", 0.0, 0.0, 0.3969], ["Si", 0.1667, 0.3333, 0.3969], ["Si", 0.3333, 0.6667, 0.3969], ["Si", 0.3333, 0.1667, 0.3969], ["Si", 0.5, 0.5, 0.3969], ["Si", 0.6667, 0.8333, 0.3969], ["Si", 0.5, 1.0, 0.3969], ["Si", 0.6667, 0.3333, 0.3969], ["Si", 0.8333, 0.6667, 0.3969], ["Si", 0.8333, 0.1667, 0.3969], ["C", 0.1667, 0.6667, 0.3825], ["C", 0.3333, 0.0, 0.3825], ["C", 0.1667, 0.1667, 0.3825], ["C", 0.3333, 0.5, 0.3825], ["C", 0.5, 0.8333, 0.3825], ["C", 0.5, 0.3333, 0.3825], ["C", 0.6667, 0.6667, 0.3825], ["C", 0.8333, 0.0, 0.3825], ["C", 0.6667, 0.1667, 0.3825], ["C", 0.8333, 0.5, 0.3825], ["C", 0.0, 0.8333, 0.3825], ["C", 0.0, 0.3333, 0.3825], ["H", 0.1667, 0.6667, 0.358], ["H", 0.3333, 0.0, 0.358], ["H", 0.1667, 0.1667, 0.358], ["H", 0.3333, 0.5, 0.358], ["H", 0.5, 0.8333, 0.358], ["H", 0.5, 0.3333, 0.358], ["H", 0.6667, 0.6667, 0.358], ["H", 0.8333, 0.0, 0.358], ["H", 0.6667, 0.1667, 0.358], ["H", 0.8333, 0.5, 0.358], ["H", 0.0, 0.8333, 0.358], ["H", 0.0, 0.3333, 0.358], ["Si", 0.9976, 0.4988, 0.0004], ["Si", 0.1651, 0.8337, 0.9984], ["Si", 0.9968, 0.9973, 0.998], ["Si", 0.1661, 0.3353, 0.0003], ["Si", 0.3297, 0.6663, 0.0021], ["Si", 0.3332, 0.1674, 0.9973], ["Si", 0.4995, 0.5007, 0.0006], ["Si", 0.6664, 0.8336, 0.9994], ["Si", 0.4985, 0.9949, 0.9984], ["Si", 0.6675, 0.3334, 0.9997], ["Si", 0.8357, 0.6679, 0.0004], ["Si", 0.8333, 0.1654, 0.0001], ["C", 0.1626, 0.667, 0.0145], ["C", 0.3332, 1.0, 0.0126], ["C", 0.1653, 0.1653, 0.0126], ["C", 0.3331, 0.5004, 0.0152], ["C", 0.5001, 0.8322, 0.0146], ["C", 0.4992, 0.3323, 0.0136], ["C", 0.6676, 0.6678, 0.014], ["C", 0.8328, 0.999, 0.0139], ["C", 0.6648, 0.1643, 0.0133], ["C", 0.8326, 0.4997, 0.0147], ["C", 0.0012, 0.8349, 0.014], ["C", 0.9983, 0.3329, 0.0145], ["Si", 0.1655, 0.667, 0.0577], ["Si", 0.3333, 0.0002, 0.0567], ["Si", 0.1664, 0.1659, 0.0568], ["Si", 0.3334, 0.4999, 0.058], ["Si", 0.5004, 0.8336, 0.0577], ["Si", 0.4995, 0.3326, 0.0572], ["Si", 0.6668, 0.6671, 0.0575], ["Si", 0.8335, 0.9998, 0.0574], ["Si", 0.6659, 0.166, 0.0571], ["Si", 0.8332, 0.5, 0.0578], ["Si", 0.0006, 0.834, 0.0573], ["Si", 0.9996, 0.3332, 0.0577], ["C", 0.1667, 0.5, 0.072], ["C", 0.3333, 0.8333, 0.072], ["C", 0.1667, 1.0, 0.072], ["C", 0.3333, 0.3333, 0.072], ["C", 0.5, 0.6667, 0.072], ["C", 0.5, 0.1667, 0.072], ["C", 0.6667, 0.5, 0.072], ["C", 0.8333, 0.8333, 0.072], ["C", 0.6667, 1.0, 0.072], ["C", 0.8333, 0.3333, 0.072], ["C", 0.0, 0.6667, 0.072], ["C", 0.0, 0.1667, 0.072], ["Si", 0.1667, 0.5, 0.1153], ["Si", 0.3333, 0.8333, 0.1153], ["Si", 0.1667, 1.0, 0.1153], ["Si", 0.3333, 0.3333, 0.1153], ["Si", 0.5, 0.6667, 0.1153], ["Si", 0.5, 0.1667, 0.1153], ["Si", 0.6667, 0.5, 0.1153], ["Si", 0.8333, 0.8333, 0.1153], ["Si", 0.6667, 1.0, 0.1153], ["Si", 0.8333, 0.3333, 0.1153], ["Si", 0.0, 0.6667, 0.1153], ["Si", 0.0, 0.1667, 0.1153], ["C", 0.1667, 0.6667, 0.1298], ["C", 0.3333, 0.0, 0.1298], ["C", 0.1667, 0.1667, 0.1298], ["C", 0.3333, 0.5, 0.1298], ["C", 0.5, 0.8333, 0.1298], ["C", 0.5, 0.3333, 0.1298], ["C", 0.6667, 0.6667, 0.1298], ["C", 0.8333, 0.0, 0.1298], ["C", 0.6667, 0.1667, 0.1298], ["C", 0.8333, 0.5, 0.1298], ["C", 0.0, 0.8333, 0.1298], ["C", 0.0, 0.3333, 0.1298], ["Si", 0.1667, 0.6667, 0.173], ["Si", 0.3333, 0.0, 0.173], ["Si", 0.1667, 0.1667, 0.173], ["Si", 0.3333, 0.5, 0.173], ["Si", 0.5, 0.8333, 0.173], ["Si", 0.5, 0.3333, 0.173], ["Si", 0.6667, 0.6667, 0.173], ["Si", 0.8333, 0.0, 0.173], ["Si", 0.6667, 0.1667, 0.173], ["Si", 0.8333, 0.5, 0.173], ["Si", 0.0, 0.8333, 0.173], ["Si", 0.0, 0.3333, 0.173], ["C", 1.0, 0.5, 0.1873], ["C", 0.1667, 0.8333, 0.1873], ["C", 0.0, 0.0, 0.1873], ["C", 0.1667, 0.3333, 0.1873], ["C", 0.3333, 0.6667, 0.1873], ["C", 0.3333, 0.1667, 0.1873], ["C", 0.5, 0.5, 0.1873], ["C", 0.6667, 0.8333, 0.1873], ["C", 0.5, 1.0, 0.1873], ["C", 0.6667, 0.3333, 0.1873], ["C", 0.8333, 0.6667, 0.1873], ["C", 0.8333, 0.1667, 0.1873], ["Si", 1.0, 0.5, 0.2306], ["Si", 0.1667, 0.8333, 0.2306], ["Si", 0.0, 0.0, 0.2306], ["Si", 0.1667, 0.3333, 0.2306], ["Si", 0.3333, 0.6667, 0.2306], ["Si", 0.3333, 0.1667, 0.2306], ["Si", 0.5, 0.5, 0.2306], ["Si", 0.6667, 0.8333, 0.2306], ["Si", 0.5, 1.0, 0.2306], ["Si", 0.6667, 0.3333, 0.2306], ["Si", 0.8333, 0.6667, 0.2306], ["Si", 0.8333, 0.1667, 0.2306], ["C", 0.1667, 0.6667, 0.2451], ["C", 0.3333, 0.0, 0.2451], ["C", 0.1667, 0.1667, 0.2451], ["C", 0.3333, 0.5, 0.2451], ["C", 0.5, 0.8333, 0.2451], ["C", 0.5, 0.3333, 0.2451], ["C", 0.6667, 0.6667, 0.2451], ["C", 0.8333, 0.0, 0.2451], ["C", 0.6667, 0.1667, 0.2451], ["C", 0.8333, 0.5, 0.2451], ["C", 0.0, 0.8333, 0.2451], ["C", 0.0, 0.3333, 0.2451], ["H", 0.1667, 0.6667, 0.2696], ["H", 0.3333, 0.0, 0.2696], ["H", 0.1667, 0.1667, 0.2696], ["H", 0.3333, 0.5, 0.2696], ["H", 0.5, 0.8333, 0.2696], ["H", 0.5, 0.3333, 0.2696], ["H", 0.6667, 0.6667, 0.2696], ["H", 0.8333, 0.0, 0.2696], ["H", 0.6667, 0.1667, 0.2696], ["H", 0.8333, 0.5, 0.2696], ["H", 0.0, 0.8333, 0.2696], ["H", 0.0, 0.3333, 0.2696], ["O", 0.3391, 0.672, 0.6656], ["Zr", 0.7424, 0.7774, 0.8744], ["O", 0.8556, 0.1801, 0.6651], ["Sc", 0.4915, 0.788, 0.6959], ["O", 0.3309, 0.8088, 0.9094], ["Sc", 0.8417, 0.5017, 0.697], ["O", 0.2537, 0.6324, 0.7804], ["O", 0.6606, 0.4119, 0.7935], ["O", 0.6845, 0.3451, 0.9622], ["O", 0.8857, 0.8986, 0.8422], ["O", 0.5009, 0.6577, 0.729], ["O", 0.8665, 0.3485, 0.7184], ["Zr", 0.7447, 0.2751, 0.8091], ["O", 0.1873, 0.9573, 0.8983], ["O", 0.1766, 0.8588, 0.6657], ["O", 0.332, 0.5653, 0.9154], ["Zr", 0.2231, 0.8046, 0.8687], ["Sc", 0.171, 0.1792, 0.6986], ["O", 0.8056, 0.6777, 0.906], ["O", 0.4412, 0.537, 0.7933], ["O", 0.3185, 0.671, 0.9651], ["Zr", 0.9565, 0.2955, 0.753], ["O", 0.767, 0.7371, 0.7868], ["O", 0.6048, 0.2231, 0.8453], ["O", 0.0736, 0.737, 0.7824], ["Zr", 0.1284, 0.083, 0.873], ["O", 0.2417, 0.6505, 0.8433], ["O", 0.1745, 0.0062, 0.7149], ["Sc", 0.54, 0.3014, 0.881], ["O", 0.5077, 0.1196, 0.9025], ["O", 0.0249, 0.7122, 0.8429], ["O", 0.9686, 0.014, 0.7881], ["O", 0.6652, 0.3562, 0.6662], ["O", 0.0011, 0.1863, 0.7167], ["Sc", 0.6259, 0.5674, 0.8123], ["O", 0.8424, 0.6696, 0.9629], ["O", 0.3359, 0.1689, 0.9593], ["O", 0.1743, 0.3511, 0.9634], ["Zr", 0.5073, 0.3723, 0.6939], ["O", 0.6637, 0.4916, 0.725], ["Sc", 0.5083, 0.2884, 0.7616], ["Zr", 0.3167, 0.3798, 0.9299], ["O", 0.848, 0.6673, 0.6657], ["O", 0.6647, 0.8415, 0.9612], ["O", 0.0763, 0.215, 0.8432], ["O", 0.9881, 0.5004, 0.6641], ["Zr", 0.7642, 0.9466, 0.8085], ["O", 0.1415, 0.3245, 0.7746], ["Sc", 0.8315, 0.315, 0.9327], ["Zr", 0.1569, 0.5928, 0.9292], ["Sc", 0.9887, 0.8317, 0.8076], ["O", 0.4933, 0.1816, 0.721], ["O", 0.1668, 0.0021, 0.8277], ["Zr", 0.149, 0.1832, 0.8029], ["O", 0.5371, 0.1349, 0.785], ["O", 0.3495, 0.2153, 0.858], ["O", 0.4082, 0.944, 0.8469], ["Sc", 0.9978, 0.8335, 0.694], ["O", 0.7044, 0.5693, 0.854], ["O", 0.5027, 0.426, 0.9082], ["O", 0.9771, 0.9797, 0.9603], ["O", 0.1727, 0.3275, 0.6651], ["Sc", 0.8752, 0.5572, 0.8744], ["O", 0.995, 0.4929, 0.9623], ["O", 0.4903, 0.9749, 0.9606], ["O", 0.5013, 0.5061, 0.664], ["O", 0.3585, 0.858, 0.7271], ["Sc", 0.603, 0.045, 0.8736], ["O", 0.9307, 0.4204, 0.7844], ["Sc", 0.1583, 0.6895, 0.7452], ["O", 0.652, 0.9743, 0.7186], ["O", 0.6063, 0.757, 0.8367], ["Sc", 0.6977, 0.6924, 0.7415], ["Sc", 0.9919, 0.8242, 0.9301], ["O", 0.0029, 0.009, 0.6663], ["Sc", 0.6763, 0.5084, 0.9365], ["O", 0.7991, 0.1522, 0.9006], ["Sc", 0.481, 0.7777, 0.9333], ["Sc", 0.9552, 0.2762, 0.8693], ["Sc", 0.3955, 0.1109, 0.8241], ["Sc", 0.0311, 0.3688, 0.6885], ["O", 0.1477, 0.4944, 0.7276], ["O", 0.1629, 0.2353, 0.9024], ["O", 0.928, 0.9505, 0.9004], ["Zr", 0.35, 0.0026, 0.6971], ["O", 0.9966, 0.6742, 0.7186], ["O", 0.8357, 0.164, 0.9622], ["O", 0.3437, 0.1807, 0.6667], ["O", 0.8408, 0.8491, 0.7173], ["O", 0.7627, 0.0996, 0.8378], ["O", 0.6655, 0.8474, 0.6654], ["Sc", 0.0744, 0.5868, 0.8121], ["Sc", 0.3524, 0.0102, 0.9337], ["O", 0.7825, 0.1346, 0.7771], ["O", 0.0523, 0.6751, 0.9033], ["Sc", 0.5649, 0.9996, 0.7555], ["O", 0.9077, 0.4108, 0.844], ["O", 0.7448, 0.403, 0.9041], ["Sc", 0.823, 0.0067, 0.9321], ["O", 0.0205, 0.4128, 0.9056], ["O", 0.6368, 0.8665, 0.8993], ["O", 0.1619, 0.8366, 0.96], ["O", 0.5661, 0.8662, 0.7867], ["Sc", 0.3186, 0.5017, 0.7529], ["O", 0.3411, 0.2137, 0.7891], ["Sc", 0.4123, 0.6976, 0.8129], ["O", 0.4853, 0.9876, 0.6657], ["O", 0.3454, 0.3371, 0.7242], ["O", 0.5018, 0.5006, 0.963], ["Sc", 0.8217, 0.0096, 0.6942]]}, "structure_after_r2scan": {"lattice_angstrom": [[9.228, 5.328, 0.0], [-9.228, 5.328, 0.0], [0.0, 0.0, 43.666]], "sites_fractional": [["Si", 0.9987, 0.5018, 0.6266], ["Si", 0.1686, 0.8364, 0.6282], ["Si", 0.9999, 0.0005, 0.628], ["Si", 0.17, 0.3332, 0.6272], ["Si", 0.3325, 0.6664, 0.6284], ["Si", 0.3355, 0.1684, 0.6276], ["Si", 0.5003, 0.503, 0.627], ["Si", 0.6654, 0.8342, 0.6276], ["Si", 0.4991, 0.9973, 0.6282], ["Si", 0.6668, 0.3363, 0.6284], ["Si", 0.8347, 0.6661, 0.6283], ["Si", 0.8364, 0.169, 0.628], ["C", 0.1668, 0.6687, 0.6139], ["C", 0.3352, 0.0022, 0.6136], ["C", 0.1678, 0.1657, 0.6136], ["C", 0.3335, 0.5008, 0.6131], ["C", 0.4992, 0.8327, 0.6131], ["C", 0.5003, 0.3347, 0.6134], ["C", 0.6687, 0.6686, 0.6139], ["C", 0.8338, 0.0008, 0.6136], ["C", 0.667, 0.1677, 0.615], ["C", 0.8321, 0.4999, 0.6129], ["C", 0.0005, 0.8343, 0.6139], ["C", 0.0028, 0.3355, 0.6133], ["Si", 0.1668, 0.6672, 0.5703], ["Si", 0.3336, 0.0004, 0.5702], ["Si", 0.1669, 0.1662, 0.57], ["Si", 0.3332, 0.5002, 0.57], ["Si", 0.4997, 0.8331, 0.5701], ["Si", 0.5, 0.3332, 0.57], ["Si", 0.6672, 0.6671, 0.5703], ["Si", 0.8333, 0.9999, 0.5702], ["Si", 0.6666, 0.1668, 0.5707], ["Si", 0.8327, 0.4999, 0.5699], ["Si", 0.9999, 0.8333, 0.5703], ["Si", 0.0006, 0.3337, 0.57], ["C", 0.1667, 0.5, 0.5556], ["C", 0.3333, 0.8333, 0.5556], ["C", 0.1667, 1.0, 0.5556], ["C", 0.3333, 0.3333, 0.5556], ["C", 0.5, 0.6667, 0.5556], ["C", 0.5, 0.1667, 0.5556], ["C", 0.6667, 0.5, 0.5556], ["C", 0.8333, 0.8333, 0.5556], ["C", 0.6667, 1.0, 0.5556], ["C", 0.8333, 0.3333, 0.5556], ["C", 0.0, 0.6667, 0.5556], ["C", 0.0, 0.1667, 0.5556], ["Si", 0.1667, 0.5, 0.5123], ["Si", 0.3333, 0.8333, 0.5123], ["Si", 0.1667, 1.0, 0.5123], ["Si", 0.3333, 0.3333, 0.5123], ["Si", 0.5, 0.6667, 0.5123], ["Si", 0.5, 0.1667, 0.5123], ["Si", 0.6667, 0.5, 0.5123], ["Si", 0.8333, 0.8333, 0.5123], ["Si", 0.6667, 1.0, 0.5123], ["Si", 0.8333, 0.3333, 0.5123], ["Si", 0.0, 0.6667, 0.5123], ["Si", 0.0, 0.1667, 0.5123], ["C", 0.1667, 0.6667, 0.4978], ["C", 0.3333, 0.0, 0.4978], ["C", 0.1667, 0.1667, 0.4978], ["C", 0.3333, 0.5, 0.4978], ["C", 0.5, 0.8333, 0.4978], ["C", 0.5, 0.3333, 0.4978], ["C", 0.6667, 0.6667, 0.4978], ["C", 0.8333, 0.0, 0.4978], ["C", 0.6667, 0.1667, 0.4978], ["C", 0.8333, 0.5, 0.4978], ["C", 0.0, 0.8333, 0.4978], ["C", 0.0, 0.3333, 0.4978], ["Si", 0.1667, 0.6667, 0.4546], ["Si", 0.3333, 0.0, 0.4546], ["Si", 0.1667, 0.1667, 0.4546], ["Si", 0.3333, 0.5, 0.4546], ["Si", 0.5, 0.8333, 0.4546], ["Si", 0.5, 0.3333, 0.4546], ["Si", 0.6667, 0.6667, 0.4546], ["Si", 0.8333, 0.0, 0.4546], ["Si", 0.6667, 0.1667, 0.4546], ["Si", 0.8333, 0.5, 0.4546], ["Si", 0.0, 0.8333, 0.4546], ["Si", 0.0, 0.3333, 0.4546], ["C", 1.0, 0.5, 0.4403], ["C", 0.1667, 0.8333, 0.4403], ["C", 0.0, 0.0, 0.4403], ["C", 0.1667, 0.3333, 0.4403], ["C", 0.3333, 0.6667, 0.4403], ["C", 0.3333, 0.1667, 0.4403], ["C", 0.5, 0.5, 0.4403], ["C", 0.6667, 0.8333, 0.4403], ["C", 0.5, 1.0, 0.4403], ["C", 0.6667, 0.3333, 0.4403], ["C", 0.8333, 0.6667, 0.4403], ["C", 0.8333, 0.1667, 0.4403], ["Si", 1.0, 0.5, 0.3969], ["Si", 0.1667, 0.8333, 0.3969], ["Si", 0.0, 0.0, 0.3969], ["Si", 0.1667, 0.3333, 0.3969], ["Si", 0.3333, 0.6667, 0.3969], ["Si", 0.3333, 0.1667, 0.3969], ["Si", 0.5, 0.5, 0.3969], ["Si", 0.6667, 0.8333, 0.3969], ["Si", 0.5, 1.0, 0.3969], ["Si", 0.6667, 0.3333, 0.3969], ["Si", 0.8333, 0.6667, 0.3969], ["Si", 0.8333, 0.1667, 0.3969], ["C", 0.1667, 0.6667, 0.3825], ["C", 0.3333, 0.0, 0.3825], ["C", 0.1667, 0.1667, 0.3825], ["C", 0.3333, 0.5, 0.3825], ["C", 0.5, 0.8333, 0.3825], ["C", 0.5, 0.3333, 0.3825], ["C", 0.6667, 0.6667, 0.3825], ["C", 0.8333, 0.0, 0.3825], ["C", 0.6667, 0.1667, 0.3825], ["C", 0.8333, 0.5, 0.3825], ["C", 0.0, 0.8333, 0.3825], ["C", 0.0, 0.3333, 0.3825], ["H", 0.1667, 0.6667, 0.358], ["H", 0.3333, 0.0, 0.358], ["H", 0.1667, 0.1667, 0.358], ["H", 0.3333, 0.5, 0.358], ["H", 0.5, 0.8333, 0.358], ["H", 0.5, 0.3333, 0.358], ["H", 0.6667, 0.6667, 0.358], ["H", 0.8333, 0.0, 0.358], ["H", 0.6667, 0.1667, 0.358], ["H", 0.8333, 0.5, 0.358], ["H", 0.0, 0.8333, 0.358], ["H", 0.0, 0.3333, 0.358], ["Si", 0.997, 0.4972, 0.0007], ["Si", 0.1644, 0.8319, 0.9987], ["Si", 0.9961, 0.9958, 0.9983], ["Si", 0.1659, 0.3339, 0.0004], ["Si", 0.3294, 0.665, 0.0023], ["Si", 0.3324, 0.1658, 0.9973], ["Si", 0.4988, 0.4995, 0.0004], ["Si", 0.6656, 0.8323, 0.9996], ["Si", 0.498, 0.9939, 0.9987], ["Si", 0.6671, 0.3321, 1.0], ["Si", 0.8347, 0.6661, 0.0006], ["Si", 0.8328, 0.164, 0.0004], ["C", 0.1625, 0.6656, 0.0146], ["C", 0.3326, 0.9989, 0.0127], ["C", 0.1649, 0.1642, 0.0126], ["C", 0.3327, 0.4993, 0.0151], ["C", 0.4995, 0.831, 0.0146], ["C", 0.4986, 0.3313, 0.0135], ["C", 0.6669, 0.6665, 0.0139], ["C", 0.8323, 0.9979, 0.014], ["C", 0.6646, 0.1633, 0.0134], ["C", 0.8322, 0.4985, 0.0148], ["C", 0.0003, 0.8333, 0.014], ["C", 0.9983, 0.3316, 0.0146], ["Si", 0.1654, 0.6667, 0.0577], ["Si", 0.3331, 0.9999, 0.0568], ["Si", 0.1663, 0.1657, 0.0568], ["Si", 0.3334, 0.4997, 0.058], ["Si", 0.5003, 0.8332, 0.0577], ["Si", 0.4994, 0.3325, 0.0571], ["Si", 0.6666, 0.6668, 0.0574], ["Si", 0.8333, 0.9995, 0.0574], ["Si", 0.6659, 0.1658, 0.0572], ["Si", 0.8331, 0.4997, 0.0578], ["Si", 0.0004, 0.8336, 0.0573], ["Si", 0.9996, 0.3329, 0.0577], ["C", 0.1667, 0.5, 0.072], ["C", 0.3333, 0.8333, 0.072], ["C", 0.1667, 1.0, 0.072], ["C", 0.3333, 0.3333, 0.072], ["C", 0.5, 0.6667, 0.072], ["C", 0.5, 0.1667, 0.072], ["C", 0.6667, 0.5, 0.072], ["C", 0.8333, 0.8333, 0.072], ["C", 0.6667, 1.0, 0.072], ["C", 0.8333, 0.3333, 0.072], ["C", 0.0, 0.6667, 0.072], ["C", 0.0, 0.1667, 0.072], ["Si", 0.1667, 0.5, 0.1153], ["Si", 0.3333, 0.8333, 0.1153], ["Si", 0.1667, 1.0, 0.1153], ["Si", 0.3333, 0.3333, 0.1153], ["Si", 0.5, 0.6667, 0.1153], ["Si", 0.5, 0.1667, 0.1153], ["Si", 0.6667, 0.5, 0.1153], ["Si", 0.8333, 0.8333, 0.1153], ["Si", 0.6667, 1.0, 0.1153], ["Si", 0.8333, 0.3333, 0.1153], ["Si", 0.0, 0.6667, 0.1153], ["Si", 0.0, 0.1667, 0.1153], ["C", 0.1667, 0.6667, 0.1298], ["C", 0.3333, 0.0, 0.1298], ["C", 0.1667, 0.1667, 0.1298], ["C", 0.3333, 0.5, 0.1298], ["C", 0.5, 0.8333, 0.1298], ["C", 0.5, 0.3333, 0.1298], ["C", 0.6667, 0.6667, 0.1298], ["C", 0.8333, 0.0, 0.1298], ["C", 0.6667, 0.1667, 0.1298], ["C", 0.8333, 0.5, 0.1298], ["C", 0.0, 0.8333, 0.1298], ["C", 0.0, 0.3333, 0.1298], ["Si", 0.1667, 0.6667, 0.173], ["Si", 0.3333, 0.0, 0.173], ["Si", 0.1667, 0.1667, 0.173], ["Si", 0.3333, 0.5, 0.173], ["Si", 0.5, 0.8333, 0.173], ["Si", 0.5, 0.3333, 0.173], ["Si", 0.6667, 0.6667, 0.173], ["Si", 0.8333, 0.0, 0.173], ["Si", 0.6667, 0.1667, 0.173], ["Si", 0.8333, 0.5, 0.173], ["Si", 0.0, 0.8333, 0.173], ["Si", 0.0, 0.3333, 0.173], ["C", 1.0, 0.5, 0.1873], ["C", 0.1667, 0.8333, 0.1873], ["C", 0.0, 0.0, 0.1873], ["C", 0.1667, 0.3333, 0.1873], ["C", 0.3333, 0.6667, 0.1873], ["C", 0.3333, 0.1667, 0.1873], ["C", 0.5, 0.5, 0.1873], ["C", 0.6667, 0.8333, 0.1873], ["C", 0.5, 1.0, 0.1873], ["C", 0.6667, 0.3333, 0.1873], ["C", 0.8333, 0.6667, 0.1873], ["C", 0.8333, 0.1667, 0.1873], ["Si", 1.0, 0.5, 0.2306], ["Si", 0.1667, 0.8333, 0.2306], ["Si", 0.0, 0.0, 0.2306], ["Si", 0.1667, 0.3333, 0.2306], ["Si", 0.3333, 0.6667, 0.2306], ["Si", 0.3333, 0.1667, 0.2306], ["Si", 0.5, 0.5, 0.2306], ["Si", 0.6667, 0.8333, 0.2306], ["Si", 0.5, 1.0, 0.2306], ["Si", 0.6667, 0.3333, 0.2306], ["Si", 0.8333, 0.6667, 0.2306], ["Si", 0.8333, 0.1667, 0.2306], ["C", 0.1667, 0.6667, 0.2451], ["C", 0.3333, 0.0, 0.2451], ["C", 0.1667, 0.1667, 0.2451], ["C", 0.3333, 0.5, 0.2451], ["C", 0.5, 0.8333, 0.2451], ["C", 0.5, 0.3333, 0.2451], ["C", 0.6667, 0.6667, 0.2451], ["C", 0.8333, 0.0, 0.2451], ["C", 0.6667, 0.1667, 0.2451], ["C", 0.8333, 0.5, 0.2451], ["C", 0.0, 0.8333, 0.2451], ["C", 0.0, 0.3333, 0.2451], ["H", 0.1667, 0.6667, 0.2696], ["H", 0.3333, 0.0, 0.2696], ["H", 0.1667, 0.1667, 0.2696], ["H", 0.3333, 0.5, 0.2696], ["H", 0.5, 0.8333, 0.2696], ["H", 0.5, 0.3333, 0.2696], ["H", 0.6667, 0.6667, 0.2696], ["H", 0.8333, 0.0, 0.2696], ["H", 0.6667, 0.1667, 0.2696], ["H", 0.8333, 0.5, 0.2696], ["H", 0.0, 0.8333, 0.2696], ["H", 0.0, 0.3333, 0.2696], ["O", 0.3344, 0.6655, 0.6655], ["Zr", 0.7434, 0.7722, 0.8744], ["O", 0.8539, 0.1748, 0.6652], ["Sc", 0.4875, 0.7788, 0.6955], ["O", 0.3294, 0.8007, 0.9103], ["Sc", 0.8394, 0.4951, 0.6969], ["O", 0.2543, 0.6219, 0.7807], ["O", 0.6651, 0.4031, 0.7945], ["O", 0.6826, 0.3418, 0.9624], ["O", 0.8903, 0.8927, 0.8426], ["O", 0.4986, 0.6489, 0.7285], ["O", 0.8656, 0.3425, 0.7186], ["Zr", 0.7477, 0.2635, 0.8099], ["O", 0.1861, 0.9499, 0.8985], ["O", 0.1751, 0.8538, 0.6657], ["O", 0.3305, 0.5566, 0.9158], ["Zr", 0.223, 0.7953, 0.8695], ["Sc", 0.1682, 0.1715, 0.698], ["O", 0.804, 0.6715, 0.9062], ["O", 0.4459, 0.5286, 0.7924], ["O", 0.3192, 0.6688, 0.9652], ["Zr", 0.9557, 0.2869, 0.7527], ["O", 0.7697, 0.7299, 0.7871], ["O", 0.6062, 0.2154, 0.846], ["O", 0.0759, 0.7275, 0.7828], ["Zr", 0.1248, 0.0716, 0.8723], ["O", 0.2439, 0.6429, 0.8436], ["O", 0.173, 0.9996, 0.7149], ["Sc", 0.5389, 0.2897, 0.8817], ["O", 0.5085, 0.1099, 0.9032], ["O", 0.0272, 0.7049, 0.843], ["O", 0.9705, 0.0044, 0.7879], ["O", 0.663, 0.352, 0.6663], ["O", 0.9982, 0.178, 0.7164], ["Sc", 0.6291, 0.559, 0.8125], ["O", 0.8396, 0.6654, 0.963], ["O", 0.3335, 0.1652, 0.9592], ["O", 0.1735, 0.3472, 0.9634], ["Zr", 0.5047, 0.3672, 0.6939], ["O", 0.6619, 0.485, 0.7254], ["Sc", 0.5142, 0.2809, 0.7623], ["Zr", 0.3117, 0.3678, 0.9297], ["O", 0.8466, 0.6622, 0.6658], ["O", 0.664, 0.8396, 0.9613], ["O", 0.0784, 0.2079, 0.8423], ["O", 0.9863, 0.4943, 0.6642], ["Zr", 0.7664, 0.9379, 0.8082], ["O", 0.141, 0.3137, 0.7738], ["Sc", 0.8309, 0.3112, 0.9333], ["Zr", 0.1572, 0.5877, 0.93], ["Sc", 0.9909, 0.824, 0.8072], ["O", 0.4908, 0.1749, 0.7212], ["O", 0.1683, 0.9952, 0.8271], ["Zr", 0.1515, 0.1755, 0.8023], ["O", 0.5395, 0.1256, 0.7856], ["O", 0.3481, 0.2013, 0.8591], ["O", 0.4079, 0.936, 0.8479], ["Sc", 0.9965, 0.8264, 0.6941], ["O", 0.7073, 0.5655, 0.8542], ["O", 0.4982, 0.4141, 0.9084], ["O", 0.9765, 0.9769, 0.9605], ["O", 0.1706, 0.3226, 0.665], ["Sc", 0.8756, 0.55, 0.8744], ["O", 0.9938, 0.4904, 0.9626], ["O", 0.489, 0.9739, 0.9612], ["O", 0.4994, 0.5016, 0.6644], ["O", 0.3572, 0.8495, 0.7271], ["Sc", 0.6055, 0.0379, 0.8738], ["O", 0.9327, 0.4092, 0.7852], ["Sc", 0.1577, 0.6792, 0.7451], ["O", 0.6501, 0.9636, 0.7189], ["O", 0.6084, 0.7491, 0.8366], ["Sc", 0.6952, 0.6856, 0.7417], ["Sc", 0.9898, 0.818, 0.9305], ["O", 0.0002, 0.0021, 0.6663], ["Sc", 0.6735, 0.5031, 0.9367], ["O", 0.8019, 0.1491, 0.9009], ["Sc", 0.4803, 0.7687, 0.9334], ["Sc", 0.965, 0.2728, 0.8707], ["Sc", 0.3968, 0.102, 0.8245], ["Sc", 0.0292, 0.3624, 0.6883], ["O", 0.1457, 0.4852, 0.7278], ["O", 0.1553, 0.2274, 0.9012], ["O", 0.9266, 0.9434, 0.9007], ["Zr", 0.3486, 0.9962, 0.6972], ["O", 0.9965, 0.6668, 0.7186], ["O", 0.8352, 0.1611, 0.9625], ["O", 0.3421, 0.1752, 0.6669], ["O", 0.8377, 0.8404, 0.7172], ["O", 0.761, 0.0881, 0.8376], ["O", 0.662, 0.8415, 0.6652], ["Sc", 0.0766, 0.5777, 0.8125], ["Sc", 0.3503, 0.0034, 0.9343], ["O", 0.7835, 0.1237, 0.777], ["O", 0.0506, 0.6676, 0.9036], ["Sc", 0.5637, 0.9881, 0.7558], ["O", 0.91, 0.402, 0.845], ["O", 0.744, 0.398, 0.9044], ["Sc", 0.8244, 0.0037, 0.9325], ["O", 0.0216, 0.4074, 0.9066], ["O", 0.6364, 0.8616, 0.8992], ["O", 0.1607, 0.8327, 0.9603], ["O", 0.5667, 0.8546, 0.7866], ["Sc", 0.3179, 0.4911, 0.7523], ["O", 0.3476, 0.2105, 0.7899], ["Sc", 0.4139, 0.6859, 0.8128], ["O", 0.4839, 0.9828, 0.6658], ["O", 0.3404, 0.3292, 0.7238], ["O", 0.5001, 0.4992, 0.9627], ["Sc", 0.8186, 0.0019, 0.6938]]}, "definitions": "The barrier for holes is the channel's valence edge less the insulator's, and that for electrons is the insulator's conduction edge less the channel's. By our own rule, the glass's valence edge passes over one filled level for every 20 anions, which in oxides usually puts it 0.2 to 0.7 eV under the highest, and with nitrogen can put it further. Its conduction edge passes over up to as many empty levels that are spread over fewer than ten atoms.", "run_times": ["r²SCAN and HSE06 on the channel's crystal (8 atoms): 8 s on 16 vCPUs (Intel Xeon).", "melt, quench and vibrations of the glass with PET-MAD, 6 runs (106 atoms): 1,448 to 1,593 s each on 4 vCPUs (AMD EPYC, Intel Xeon).", "r²SCAN relaxation of the glass in the DFT code, 6 runs (106 atoms): 140 to 406 s each on 16 vCPUs (AMD EPYC, Intel Xeon).", "levels of the glass in the DFT code, once with HSE06 and twice with dielectric-dependent PBE0, 6 runs (106 atoms): 230 to 471 s each on 16 vCPUs (AMD EPYC, Intel Xeon).", "melt and quench of the insulator on the channel with PET-MAD, 10 runs (278 atoms): 584 to 1,831 s each on 16 vCPUs (AMD EPYC, Intel Xeon).", "r²SCAN relaxation of the stack in the DFT code, 10 runs (374 atoms): 157 to 409 s each on 16 vCPUs (AMD EPYC)."]}